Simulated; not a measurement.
{"formula": "CaCu5Si2", "space_group": "Immm", "property": "relaxed structure and formation energy", "method": {"name": "r²SCAN", "program": "dft", "known_error": "On alloys and other crystals with few anions or none in our tests, it missed measured formation enthalpies by 0.05 eV per atom and volumes by 1.5% on average. Its competing phases and elements may have used any of our builds. Put on one zero, their energies agreed within 0.13 meV per atom in nine of ten, but about one magnetic run in fifty ended in another state."}, "notes": ["A learned potential took the relaxation's first steps, and DFT finished it. No distortion of lower symmetry was looked for, except any that an order of spins or orbitals brings, so the crystal may be unstable against one.", "The hull is built from a list of measured and predicted phases of these elements, in the same method. Most of those were relaxed by a learned potential and then loosely by DFT, which in a few left the potential's cell as it was.", "In our tests the cohesive energies of 22 transition metals missed by 0.4 eV per atom on average, and a compound carries its elements' errors in proportion.", "The states at the Fermi level are averaged over about 0.1 eV.", "A label such as Cu1 counts that element's sites, in the structure's order.", "The formation energy is relative to fcc Ca, fcc Cu and diamond Si.", "Our list of phases has no other structure of this formula, so none was compared."], "structure": {"cell": {"a": 3.847, "b": 6.71, "c": 9.111}, "sites": [["Ca", "2a", 0, 0, 0], ["Cu", "2d", 0.5, 0, 0.5], ["Cu", "8l", 0, 0.1814, 0.35], ["Si", "4j", 0.5, 0, 0.2493]], "relaxed_in": "r²SCAN", "before_relaxation": {"source": "a calculated one from the Alexandria database", "space_group": "Immm", "cell": {"a": 3.841, "b": 6.794, "c": 9.241}, "sites": [["Ca", "2a", 0, 0, 0], ["Cu", "2d", 0.5, 0, 0.5], ["Cu", "8l", 0, 0.1827, 0.3506], ["Si", "4j", 0.5, 0, 0.2497]]}}, "values": {"formation_energy_eV_per_atom": -0.208, "energy_above_hull_meV_per_atom": 62, "cohesive_energy_eV_per_atom": 4.07, "band_gap_eV": 0.0, "states_at_fermi_level_per_eV_per_atom": 0.36, "unenhanced_sommerfeld_coefficient_mJ_per_K2_per_mol_of_atoms": 0.84, "density_g_per_cm3": 5.85, "volume_Å3_per_atom": 14.7, "magnetic_order": "none", "dimensions_of_bonding": 3, "is_polar": false, "nearest_neighbours_Å": {"Cu–Si": 2.28, "Ca–Si": 2.98}, "neighbours": {"Ca": "4 Si at 2.98 Å and 14 Cu (8 at 3.18, 2 at 3.36 and 4 at 3.41 Å)", "Cu1": "2 Si at 2.28 Å (180° apart), 8 Cu at 2.66 Å and 2 Ca at 3.36 Å", "Cu2": "3 Si (1 at 2.32 and 2 at 2.45 Å), 6 Cu at 2.44 to 2.80 Å and 3 Ca (2 at 3.18 and 1 at 3.41 Å)", "Si": "7 Cu (1 at 2.28, 2 at 2.32 and 4 at 2.45 Å) and 2 Ca at 2.98 Å"}, "shortest_distances_of_other_pairs_Å": {"Ca–Ca": 3.85, "Si–Si": 3.85}, "lowest_mixture_of_other_formulas": [{"formula": "CaCu2Si2", "space_group": "I4/mmm", "share_of_atoms": 0.625, "formation_energy_eV_per_atom": -0.432, "structure_is_from": "the Materials Project"}, {"formula": "Cu", "share_of_atoms": 0.375}], "energy_above_that_mixture_meV_per_atom": 62}, "notes_on_the_results": {"notes": ["The relaxed crystal is itself among the listed phases, one from Alexandria.", "No lower state came from starting with parallel spins."]}, "run_times": {"relaxation_and_ground_state": ["The learned potential PET-MAD, first guess at the structure, which DFT may not use (8 atoms): 12 s on 4 vCPUs (AMD EPYC).", "r²SCAN single point, 5 runs (8 atoms): from 6 s (288 k-points, light settings) to 22 s (864 k-points) on 4 vCPUs (AMD EPYC), summing to 62 s.", "r²SCAN relaxation, 2 runs (8 atoms): 10 s (320 k-points, 6 steps) and 19 s (864 k-points, 4 steps) on 16 vCPUs (AMD EPYC).", "r²SCAN single point with band energies (8 atoms, 360 k-points, bands at 300 k-points): 15 s on 16 vCPUs (AMD EPYC).", "Together these used 17 vCPU-minutes."]}}